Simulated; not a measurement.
{"formula": "MgS", "space_group": "F-43m", "property": "an insulator's quasiparticle gap, as photoemission measures it", "method": {"name": "G₀W₀, starting from the crystal as relaxed in r²SCAN", "program": "dft", "settings": {"start": "HSE06"}, "as_run": ["G₀W₀ from HSE06, by the DFT code, on the structure that r²SCAN relaxed in the DFT code, with the screening's full dependence on frequency and without spin–orbit coupling or phonons."], "by_quantity": ["band gap, least direct gap: G₀W₀ from HSE06"], "in_general": "One step of many-body perturbation theory corrects a starting functional's band edges for screened exchange and correlation. Excitons, phonons and spin–orbit coupling, which usually lower absorption edges, are left out. Started from r²SCAN it averaged 0.1 eV above 24 simple solids' measured gaps, and started from HSE06 0.3, scattering by 0.2. From r²SCAN, shallow filled d levels left gaps too narrow, by 1.4 eV in CuCl and 0.5 in ZnO, probably partly because our basis is incomplete. The DFT code calculates the quasiparticle levels. Our own scripts extrapolate them in plane waves and k-points, interpolate the corrections onto the crystal's denser bands, and for heavy atoms may estimate spin–orbit coupling from its effect in r²SCAN."}, "notes": ["G₀W₀ from HSE06, by the DFT code, on the structure that r²SCAN relaxed in the DFT code, with the screening's full dependence on frequency and without spin–orbit coupling or phonons."], "values": {"band_gap_by_G₀W₀_from_HSE06_in_eV": 5.71, "least_direct_gap_by_G₀W₀_from_HSE06_in_eV": 5.71, "excess_of_the_least_direct_gap_over_the_band_gap_by_G₀W₀_from_HSE06_in_eV": 0}, "structure": {"cell": {"a": 5.663}, "sites": [["Mg", "4a", 0, 0, 0], ["S", "4c", 0.25, 0.25, 0.25]], "relaxed_in": "r²SCAN", "starting_structure": "a calculated one from the Open Quantum Materials Database"}, "notes_on_the_results": {"notes": ["Band gap by G₀W₀: 5.71 eV, direct, at Γ.", "In HSE06, G₀W₀'s two edge states lie 4.53 eV apart. With bare exact exchange in place of HSE06's exchange and correlation they would lie 10.7 eV apart, so screening takes back 5.0 eV. The quasiparticles' weights Z are 0.80 at the top and 0.84 at the bottom.", "Convergence: 128 k-points, with the screening and the empty bands cut off at 100 eV, give an unconverged 5.50 eV. Extrapolating the mesh, from 64 and 128 points, changes that by 0.00 eV. Extrapolating the basis, by runs with harder PAW files and cutoffs of up to 600 eV on a coarser mesh, from r²SCAN, changes it by +0.21 eV. The numerical error is about ±0.05 eV, mostly from the basis."], "on_the_method": {"caveats": ["The numerical error is about ±0.05 eV, mostly from the basis."], "uncertainty_of_the_calculation": {"band gap": "0.05 eV"}}}, "run_times": {"this_calculation": ["G₀W₀@HSE06 quasiparticle energies with their ground state, 2 runs (2 atoms, 111 bands, 100 eV screening cutoff): 8 s (4×4×4 k-mesh) and 9 s (128 k-points) on 4 vCPUs (AMD EPYC).", "G₀W₀@r²SCAN quasiparticle energies with their ground state, 4 runs (2 atoms, 2×2×2 k-mesh): from 4 s (111 bands, 100 eV screening cutoff) to 23 s (1,523 bands, 600 eV screening cutoff) on 4 vCPUs (Intel Xeon), summing to 43 s.", "r²SCAN single point with band energies (2 atoms, 6×6×6 k-mesh, bands at 9 k-points): 5 s on 4 vCPUs (Intel Xeon Platinum 8259CL).", "Together these used 4.3 vCPU-minutes."]}}